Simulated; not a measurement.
{"formula": "YAl3(BO3)4", "space_group": "R32", "property": "relaxed structure and ground state", "method": {"name": "rVV10", "program": "VASP 6.6.1", "in_general": "The crystal is relaxed with density functional theory in VASP, a plane-wave PAW code, using rVV10, a nonlocal van der Waals functional, with spin. DFT starts from a learned potential's guess (PET-MAD or PET-OMat) where that lies near the starting structure, and from the starting structure too where the guess goes far. A few collinear magnetic orders are tried wherever a moment survives, and the relaxation keeps the starting symmetry unless such an order lowers it. All this is at 0 K, for perfectly ordered crystals, without zero-point energy, spin–orbit coupling or a Hubbard U. VASP gives the energies, forces and stresses, and our own optimiser moves the atoms and the cell, with the stress corrected for the finite cutoff."}, "values": {"volume_Å3_per_atom": 9.27, "density_g_per_cm3": 3.63, "formation_energy_eV_per_atom": -3.009, "band_gap_eV": 5.33, "least_direct_gap_eV": 5.41, "magnetic_order": "none"}, "structure": {"cell": {"a": 9.374, "c": 7.31}, "sites": [["Y", "3a", 0, 0, 0], ["Al", "9d", 0.4452, 0, 0], ["B", "3b", 0, 0, 0.5], ["B", "9e", 0.5563, 0, 0.5], ["O", "9e", 0.1485, 0, 0.5], ["O", "9e", 0.4082, 0, 0.5], ["O", "18f", 0.0321, 0.8159, 0.1879]], "relaxed_in": "rVV10", "starting_structure": "a calculated one from the Materials Project", "before_relaxation": {"space_group": "R32", "cell": {"a": 9.365, "c": 7.312}, "sites": [["Y", "3a", 0, 0, 0], ["Al", "9d", 0.4448, 0, 0], ["B", "3b", 0, 0, 0.5], ["B", "9e", 0.5565, 0, 0.5], ["O", "9e", 0.1486, 0, 0.5], ["O", "9e", 0.4082, 0, 0.5], ["O", "18f", 0.0324, 0.8159, 0.1882]]}}, "notes_on_the_results": {"notes": ["Relaxed YAl₃(BO₃)₄: space group R32, 20 atoms in the primitive cell, 9.27 Å³ per atom, 3.63 g/cm³", "Neighbours: Y has 6 O at 2.34 Å [distorted YO₆ trigonal prism; 6 more O at 3.09 Å]. Al has 6 O (2 at 1.88, 2 at 1.94 and 2 at 1.95 Å) [AlO₆ octahedron, angles 77 to 99°]. B1 and B2 have 3 O at 1.38 to 1.39 Å. O1 and O2 have 1 B at 1.39 Å and 2 Al at 1.94 to 1.95 Å. O3 has 1 B at 1.38 Å, 1 Al at 1.88 Å (B–O–Al 134°) and 1 Y at 2.34 Å. The shortest Al–Al distance is 3.04 Å and Y–Al 3.68 Å.", "Formation energy: −3.009 eV per atom, from hcp Y (space group P6_3/mmc), fcc Al (space group Fm-3m), α-rhombohedral B (space group R-3m) and O₂ molecules.", "Magnetism: no moments survive from a start with parallel spins.", "Band gap (rVV10): 5.33 eV, indirect, from the zone-boundary point k = (0, 1, 0.5) to a point near k = (0.03, 0, 0.57). The least direct gap is 5.41 eV, at a point near k = (0.19, 0.05, 0.57). Here k is in the reciprocal axes of the conventional cell."]}, "run_times": {"this_calculation": ["VASP, rVV10 single point, 2 runs (20 atoms): 47 s (5×5×5 k-mesh) and 62 s (3×3×3 k-mesh, spin-polarised, light settings) on 32 vCPUs.", "The learned potential PET-OMat, finite-difference Hessian to precondition DFT's relaxation (20 atoms): 9 s on 4 vCPUs (Intel Xeon).", "VASP, rVV10 relaxation (20 atoms, 3×3×3 k-mesh, 3 steps): 69 s on 32 vCPUs (Intel Xeon).", "VASP, rVV10 single point with band energies (20 atoms, 4×4×4 k-mesh, bands at 134 k-points): 2.0 min on 32 vCPUs (Intel Xeon).", "Together these used 2.7 vCPU-hours."]}}